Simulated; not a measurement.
{"formula": "SrLa2Mg9", "space_group": "R-3m", "property": "plasma frequency and Fermi velocity", "method": {"name": "r²SCAN", "program": "The DFT code and BoltzTraP2 26.3.1", "known_error": "In our tests on 28 metals, its plasma frequencies missed the measured ones by 13% in the median and were mostly too high, most of all in the magnets Fe and FeSn, at 1.7 and 2.6 times the measured."}, "notes": ["BoltzTraP2 interpolated the bands from 1248 irreducible k-points. The sums over the Fermi surface are at 300 K, without spin–orbit coupling. The plasma frequency is Drude's, unscreened. All electrons are taken to have one mean free path λ, which isn't calculated. Correlations that make electrons heavier are left out."], "structure": {"cell": {"a": 6.212, "c": 30.381}, "sites": [["Sr", "3a", 0, 0, 0], ["La", "6c", 0, 0, 0.1469], ["Mg", "3b", 0, 0, 0.5], ["Mg", "6c", 0, 0, 0.3342], ["Mg", "18h", 0.1655, 0.8345, 0.2498]], "relaxed_in": "r²SCAN", "starting_structure": "a calculated one from the Alexandria database"}, "values": {"plasma_frequency_eV": 3.04, "rms_fermi_velocity_1e5_m_per_s": 3.52, "resistivity_times_mean_free_path_1e-16_ohm_m2": 20.2, "lowest_plasma_frequency_eV": 2.98, "highest_plasma_frequency_eV": 3.07, "resistivity_times_mean_free_path_along_best_axis_1e-16_ohm_m2": 19.8, "resistivity_times_mean_free_path_along_worst_axis_1e-16_ohm_m2": 21.2}, "ground_state": {"method": "r²SCAN", "program": "dft", "energy_above_hull_meV_per_atom": 35, "magnetic_order": "none"}, "notes_on_the_results": {"notes": ["The plasma frequency is 3.07 eV in the ab plane and 2.98 along c, with a root mean square of 3.04. On their own k-mesh, these sums have 0.81 states per eV and atom at the Fermi level.", "The resistivity times λ is 19.8 × 10⁻¹⁶ Ω m² in the ab plane and 21.2 along c, with a harmonic mean of 20.2."]}, "run_times": {"this_property": ["r²SCAN single point with band energies, 9 runs (12 atoms, 196 k-points): from 7 s (bands at 35 k-points) to 49 s (bands at 1,248 k-points) on 16 vCPUs (AMD EPYC), summing to 3.6 min.", "BoltzTraP2, band interpolation and Boltzmann transport, 5 runs (12 atoms, 7 bands): from 2 s (35 irreducible k-points) to 8 s (1,248 irreducible k-points) on 4 vCPUs (Intel Xeon), summing to 18 s.", "Together these used 59 vCPU-minutes."]}}